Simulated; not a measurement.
{"formula": "SiC", "space_group": "P6_3mc", "property": "surface energy and band edges", "of": {"face": "(0 0 0 1)", "terminations": ["C, with Si at 0.63 Å beneath it as cut", "Si, with C at 0.63 Å beneath it as cut"], "pattern": "2 of 2 that end so"}, "method": {"name": "r²SCAN on a slab", "program": "dft"}, "notes": ["The cut breaks 12.2 Si–C (1.89 Å) bonds per nm², for the two new faces together.", "The slab's two sides differ, so its energy and stress are their means, and any pair of numbers is in the order of the terminations.", "The slab is bare and stoichiometric. A learned potential (PET-OMat) chose its cut.", "The remaining notes are on the crystal's structure and ground state.", "The gap in r²SCAN is typically 20 to 30% too narrow, by our tests."], "caution": "Some of these results are doubtful; see the notes after them.", "values": {"mean_surface_energy_J_per_m2": null, "ionisation_energy_eV": null, "electron_affinity_eV": null}, "structure": {"cell": {"a": 3.079, "c": 20.137}, "sites": [["Si", "2a", 0, 0, 0], ["Si", "2b", "1/3", "2/3", 0.1249], ["Si", "2b", "1/3", "2/3", 0.3751], ["Si", "2b", "1/3", "2/3", 0.75], ["C", "2a", 0, 0, 0.0938], ["C", "2b", "1/3", "2/3", 0.2186], ["C", "2b", "1/3", "2/3", 0.4688], ["C", "2b", "1/3", "2/3", 0.844]], "relaxed_in": "r²SCAN", "starting_structure": "a measured one from the Crystallography Open Database", "slab": {"atoms": 32, "thickness_A": 40.3, "surface_cell": {"a": 3.08, "b": 3.08, "gamma": 120.0}}}, "ground_state": {"method": "r²SCAN", "program": "dft", "energy_above_hull_meV_per_atom": 0, "magnetic_order": "none"}, "notes_on_the_results": {"notes": ["As cut, the slab has an electric field inside, from a polar cut or from charge that passes between its sides, and it wasn't relaxed. Another termination of this face needn't have one. Such a field tilts a slab's levels, and makes its energy depend on its thickness. So its figures are unreliable, and none is given as a value.", "The remaining notes are on the crystal's structure and ground state.", "One structure of this formula that might lie lower, SiC (a second form in space group R3m, with 98 atoms in its primitive cell), went uncalculated, so the energy above the hull may be too low."], "on_the_method": {"known_error": "None applies, since it gives no value."}}, "run_times": {"this_property": ["The learned potential PET-OMat, first guess at the structure, which DFT may not use (16 atoms): 11 s on 4 vCPUs (Intel Xeon).", "The learned potential PET-OMat, screening and relaxations of candidate slabs, 5 runs: from 22 s (at most 128 atoms, 1 face) to 6.7 min (at most 128 atoms, 13 faces) on 16 vCPUs, summing to 13 min.", "r²SCAN relaxation in a fixed cell, 10 runs (cell with vacuum): from 25 s (64 atoms, 6 k-points, 9 steps) to 2.3 min (96 atoms, 24 k-points, 7 steps) on 16 vCPUs (AMD EPYC), summing to 14 min.", "r²SCAN relaxation in a fixed cell (64 atoms, 6 k-points, cell with vacuum, 9 steps): 1.8 min on 4 vCPUs (Intel Xeon Platinum 8488C).", "r²SCAN single point, 16 runs (cell with vacuum): from 16 s (64 atoms, 7 k-points) to 3.2 min (96 atoms, 54 k-points) on 16 vCPUs, summing to 19 min.", "r²SCAN single point, 8 runs: from 5 s (16 atoms, 98 k-points) to 2.3 min (16 atoms, 1,350 k-points) on 4 vCPUs, summing to 6.1 min.", "r²SCAN single point with band energies (176 atoms, 12 k-points, bands at 13 k-points, cell with vacuum): 3.0 min on 16 vCPUs (AMD EPYC).", "r²SCAN single point with band energies, 2 runs (16 atoms, bands at 1 k-point): 5 s (49 k-points) and 8 s (128 k-points) on 4 vCPUs (AMD EPYC).", "HSE06 single point (16 atoms, 128 k-points): 17 s on 16 vCPUs (Intel Xeon).", "HSE06 single point, 4 runs (cell with vacuum): from 9.8 min (64 atoms, 7 k-points) to 35 min (112 atoms, 4 k-points) on 16 vCPUs (AMD EPYC), summing to 96 min.", "Together these used 39 vCPU-hours.", "These runs were for 6 cuts of its faces together."]}}